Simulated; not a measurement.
{"material": "amorphous Zr₀.₇Si₀.₃O₂ on GaN", "family": "amorphous insulators on GaN and silicon carbide", "design": {"channel": "GaN", "host": "Zr", "guest": "Si", "share": 0.3, "nitrogen": 0}, "what": "one cell of amorphous Zr₀.₇Si₀.₃O₂", "formula": "Zr24O68Si10", "method": "Quenched from the melt with the learned potential PET-MAD, which also gave the vibrations, and relaxed with its cell in r²SCAN (our DFT code). The gap with vibrations is from one snapshot, so its difference from the gap at rest is noisy. A gap is at Γ. It passes over one filled level for every 20 anions, and up to as many empty ones that are spread over fewer than ten atoms. The optical permittivity is from r²SCAN in VASP.", "check_against_measurements": {"summary": "Barriers for holes were compared with 18 photoemission values from three groups, mostly of simple oxides on GaN. A change of insulator within one group's values was 0.63 eV off, against 1.03 eV for predicting no change, but among the metal oxides alone it was hardly better than predicting no change. Barriers for electrons failed the same check (1.6 eV off, no better than no change), and oxynitrides, the interface's own dipole and the other properties are unchecked.", "properties": {"barrier for holes": {"bar": "missed, with an error in a change of 0.63 eV, where 0.5 was allowed and predicting no change gives 1.03", "least_change_taken_as_resolved": "0.65 eV"}}, "failed": {"barrier for electrons": "an error in a change of 1.63 eV, against a bar of 0.50 and 1.60 for predicting no change"}}, "known_limit": "Against 12 measured cases on GaN and SiC, ten of this method's conduction edges were within about 0.8 eV, as often high as low. MgO's was about 3 eV too low, and that of an oxide of Al and Ti 1.5 eV too high. So a change in the barrier for electrons between insulators was no better than predicting none.", "caveats": ["By our own rule, a cell is partly crystallised if its cations' strongest Bragg peak is over half a perfect crystal's. Glassy ones have 0.15 to 0.4 of it, and some lie between.", "The hybrid's gaps of these glasses can miss those of real films by about 2 eV either way. Silica's is 9.9 eV against a measured 8.9 (Afanas'ev and Stesmans, 2000), and MgO's barriers on GaN are 2.3 eV for holes and 0.1 for electrons, against a measured 1.2 and 2.8 (Supardan and colleagues, 2019)."], "quench_ps": 13.8, "partly_crystallised": false, "density_g_cm3": 4.218, "optical_permittivity_zz": 3.598, "gap_ev": {"r2scan": 4.228, "hse06": 5.345, "dielectric_dependent_pbe0": 6.385, "dielectric_dependent_pbe0_with_vibrations": 6.369}, "cations": {"Si": {"anions_around": 4.0, "median_bond_angstrom": 1.633}, "Zr": {"anions_around": 6.292, "median_bond_angstrom": 2.112}}, "largest_force_left_ev_angstrom": 0.039, "structure_from_learned_potential": {"lattice_angstrom": [[11.234, 0.0, 0.0], [0.0, 11.234, 0.0], [0.0, 0.0, 11.234]], "sites_fractional": [["O", 0.2694, 0.446, 0.6429], ["O", 0.2749, 0.3009, 0.8338], ["O", 0.913, 0.1806, 0.198], ["O", 0.1644, 0.682, 0.8072], ["Zr", 0.4556, 0.8303, 0.8505], ["O", 0.4506, 0.4542, 0.8029], ["O", 0.6818, 0.9672, 0.0748], ["O", 0.5664, 0.9127, 0.7071], ["O", 0.5829, 0.6986, 0.8287], ["Zr", 0.0085, 0.6165, 0.7687], ["Si", 0.927, 0.4716, 0.2032], ["Si", 0.3513, 0.3727, 0.7298], ["O", 0.3722, 0.8184, 0.6727], ["O", 0.8934, 0.0804, 0.9936], ["Si", 0.0163, 0.7717, 0.4921], ["O", 0.5109, 0.2194, 0.4227], ["O", 0.6192, 0.1497, 0.711], ["Si", 0.5586, 0.2341, 0.2853], ["Zr", 0.9562, 0.9732, 0.8574], ["O", 0.8914, 0.7021, 0.4889], ["O", 0.9746, 0.386, 0.0952], ["O", 0.4165, 0.8164, 0.0313], ["O", 0.1109, 0.1254, 0.9113], ["O", 0.0048, 0.1048, 0.3909], ["Zr", 0.3385, 0.1231, 0.4718], ["O", 0.8186, 0.5355, 0.1281], ["Zr", 0.5008, 0.9686, 0.1019], ["Zr", 0.194, 0.6215, 0.2878], ["O", 0.8124, 0.9858, 0.2735], ["O", 0.7499, 0.1754, 0.5169], ["O", 0.7994, 0.7604, 0.0209], ["O", 0.1606, 0.2037, 0.1383], ["O", 0.0877, 0.7737, 0.3672], ["O", 0.7043, 0.6612, 0.6065], ["Zr", 0.6074, 0.2806, 0.5773], ["Si", 0.2294, 0.0902, 0.1858], ["O", 0.5045, 0.2634, 0.9289], ["Si", 0.7526, 0.746, 0.4986], ["Zr", 0.7539, 0.1358, 0.1238], ["Zr", 0.503, 0.7205, 0.3364], ["Zr", 0.4714, 0.1372, 0.8122], ["O", 0.1445, 0.5154, 0.4231], ["Zr", 0.9941, 0.9401, 0.309], ["O", 0.2752, 0.8705, 0.8699], ["O", 0.7546, 0.2842, 0.0336], ["Zr", 0.9881, 0.7017, 0.0695], ["Zr", 0.2242, 0.867, 0.0408], ["Zr", 0.1943, 0.8296, 0.7104], ["Zr", 0.8249, 0.4419, 0.9689], ["O", 0.6467, 0.4565, 0.9034], ["O", 0.9305, 0.7813, 0.7914], ["O", 0.7037, 0.2453, 0.2863], ["O", 0.3315, 0.7283, 0.3265], ["O", 0.3118, 0.1036, 0.3014], ["O", 0.4609, 0.0016, 0.5275], ["O", 0.4555, 0.4709, 0.0421], ["O", 0.5518, 0.1236, 0.1901], ["O", 0.7057, 0.738, 0.3595], ["O", 0.8062, 0.5787, 0.8091], ["O", 0.7473, 0.8847, 0.5426], ["O", 0.778, 0.9397, 0.8116], ["O", 0.9228, 0.8027, 0.208], ["Zr", 0.9091, 0.298, 0.7041], ["Si", 0.5143, 0.4075, 0.9304], ["O", 0.972, 0.2784, 0.5288], ["Zr", 0.737, 0.0222, 0.6506], ["O", 0.1054, 0.2184, 0.7012], ["O", 0.9873, 0.9158, 0.4981], ["O", 0.7447, 0.3677, 0.6883], ["O", 0.5558, 0.8521, 0.2273], ["O", 0.0806, 0.9673, 0.7237], ["O", 0.9362, 0.3193, 0.8795], ["O", 0.0486, 0.865, 0.9813], ["O", 0.5249, 0.5686, 0.2497], ["O", 0.9826, 0.5733, 0.9444], ["O", 0.5069, 0.994, 0.9158], ["O", 0.9027, 0.401, 0.3245], ["O", 0.2183, 0.0033, 0.5351], ["O", 0.0235, 0.5787, 0.2122], ["O", 0.204, 0.2362, 0.4953], ["Si", 0.4392, 0.4715, 0.1869], ["Zr", 0.7465, 0.8408, 0.1964], ["O", 0.1361, 0.9754, 0.1963], ["O", 0.5206, 0.7721, 0.506], ["O", 0.8971, 0.1046, 0.699], ["O", 0.5675, 0.4509, 0.5778], ["Zr", 0.6439, 0.5333, 0.7158], ["O", 0.3196, 0.0271, 0.0876], ["Zr", 0.0668, 0.0895, 0.565], ["Zr", 0.8713, 0.2317, 0.375], ["Zr", 0.76, 0.7572, 0.8507], ["Si", 0.4823, 0.8771, 0.5928], ["O", 0.3033, 0.0874, 0.7713], ["O", 0.0897, 0.7203, 0.6033], ["O", 0.1689, 0.7193, 0.1184], ["O", 0.4294, 0.2651, 0.6623], ["Si", 0.1957, 0.178, 0.8071], ["O", 0.0076, 0.4578, 0.6738], ["O", 0.3028, 0.4982, 0.2178], ["Zr", 0.1283, 0.3959, 0.5427], ["Zr", 0.0079, 0.2185, 0.0412], ["O", 0.4838, 0.3412, 0.2298]]}, "structure_after_r2scan": {"lattice_angstrom": [[11.313, 0.057, 0.145], [0.057, 11.008, 0.113], [0.145, 0.113, 11.251]], "sites_fractional": [["O", 0.2695, 0.4514, 0.6422], ["O", 0.2701, 0.3056, 0.8355], ["O", 0.9133, 0.1746, 0.2009], ["O", 0.1693, 0.6834, 0.8009], ["Zr", 0.4547, 0.8265, 0.8493], ["O", 0.4447, 0.4639, 0.8092], ["O", 0.6812, 0.9655, 0.0729], ["O", 0.5696, 0.9085, 0.7019], ["O", 0.5859, 0.6963, 0.832], ["Zr", 0.0152, 0.6194, 0.7694], ["Si", 0.9257, 0.4757, 0.2045], ["Si", 0.3502, 0.3821, 0.7343], ["O", 0.3787, 0.811, 0.6736], ["O", 0.8935, 0.079, 0.9966], ["Si", 0.0182, 0.777, 0.4903], ["O", 0.5066, 0.2172, 0.4274], ["O", 0.6133, 0.1468, 0.7074], ["Si", 0.5569, 0.2273, 0.289], ["Zr", 0.9525, 0.9737, 0.8564], ["O", 0.8965, 0.7041, 0.4827], ["O", 0.968, 0.3861, 0.097], ["O", 0.4105, 0.8154, 0.0299], ["O", 0.1133, 0.124, 0.913], ["O", 0.008, 0.1102, 0.3903], ["Zr", 0.3365, 0.1105, 0.4688], ["O", 0.8204, 0.5453, 0.1311], ["Zr", 0.5014, 0.9635, 0.1003], ["Zr", 0.1957, 0.6261, 0.287], ["O", 0.806, 0.983, 0.2724], ["O", 0.7492, 0.1753, 0.5163], ["O", 0.8035, 0.7624, 0.0184], ["O", 0.1612, 0.2139, 0.1359], ["O", 0.0889, 0.7835, 0.3631], ["O", 0.7166, 0.6628, 0.6121], ["Zr", 0.6045, 0.2848, 0.576], ["Si", 0.2282, 0.0953, 0.1816], ["O", 0.4977, 0.2645, 0.9325], ["Si", 0.7572, 0.7453, 0.4961], ["Zr", 0.753, 0.1312, 0.129], ["Zr", 0.506, 0.709, 0.3411], ["Zr", 0.468, 0.1409, 0.8141], ["O", 0.1413, 0.5195, 0.4244], ["Zr", 0.9889, 0.9474, 0.3035], ["O", 0.2759, 0.8743, 0.8635], ["O", 0.7515, 0.2856, 0.0409], ["Zr", 0.9919, 0.7027, 0.0683], ["Zr", 0.2236, 0.8739, 0.0346], ["Zr", 0.2003, 0.8366, 0.7022], ["Zr", 0.8227, 0.4449, 0.973], ["O", 0.6445, 0.4536, 0.9027], ["O", 0.93, 0.7835, 0.7897], ["O", 0.7004, 0.2444, 0.2889], ["O", 0.3359, 0.7249, 0.3321], ["O", 0.3029, 0.0979, 0.301], ["O", 0.4622, 0.9874, 0.5153], ["O", 0.456, 0.4773, 0.0459], ["O", 0.5534, 0.1106, 0.2015], ["O", 0.7086, 0.7315, 0.36], ["O", 0.8081, 0.5756, 0.8151], ["O", 0.7457, 0.8872, 0.5348], ["O", 0.7763, 0.9422, 0.8103], ["O", 0.9245, 0.8047, 0.2051], ["Zr", 0.9082, 0.3013, 0.7061], ["Si", 0.511, 0.4111, 0.9328], ["O", 0.9729, 0.2802, 0.5298], ["Zr", 0.7366, 0.0217, 0.6477], ["O", 0.1038, 0.2231, 0.7025], ["O", 0.9833, 0.9219, 0.4978], ["O", 0.7426, 0.3654, 0.6861], ["O", 0.5566, 0.8362, 0.2191], ["O", 0.0806, 0.9714, 0.7249], ["O", 0.9318, 0.3201, 0.8821], ["O", 0.0496, 0.8642, 0.9758], ["O", 0.5261, 0.5541, 0.2581], ["O", 0.986, 0.5741, 0.9441], ["O", 0.5077, 0.9911, 0.9132], ["O", 0.8959, 0.4055, 0.3272], ["O", 0.2175, 0.9909, 0.541], ["O", 0.0278, 0.577, 0.2108], ["O", 0.2062, 0.2302, 0.4993], ["Si", 0.4377, 0.466, 0.1901], ["Zr", 0.7475, 0.8337, 0.1938], ["O", 0.1305, 0.9826, 0.1862], ["O", 0.5275, 0.7543, 0.5111], ["O", 0.8966, 0.1069, 0.6974], ["O", 0.5695, 0.4588, 0.5794], ["Zr", 0.6471, 0.5338, 0.7178], ["O", 0.322, 0.0326, 0.0847], ["Zr", 0.0656, 0.0909, 0.566], ["Zr", 0.87, 0.2334, 0.3772], ["Zr", 0.7602, 0.7567, 0.8511], ["Si", 0.4894, 0.8665, 0.5908], ["O", 0.3039, 0.0921, 0.7644], ["O", 0.0915, 0.7269, 0.6009], ["O", 0.1715, 0.724, 0.1175], ["O", 0.4343, 0.2763, 0.6708], ["Si", 0.1946, 0.1811, 0.8058], ["O", 0.0088, 0.4602, 0.6738], ["O", 0.3022, 0.4966, 0.2217], ["Zr", 0.131, 0.3957, 0.5454], ["Zr", 0.0074, 0.2177, 0.0427], ["O", 0.4768, 0.3285, 0.2254]]}, "run_times": ["r²SCAN and HSE06 on the channel's crystal in our DFT code (4 atoms): 11 s on 16 vCPUs (Intel Xeon).", "melt, quench and vibrations of the glass with PET-MAD, 6 runs (102 atoms): 1,764 to 1,959 s each on 4 vCPUs (AMD EPYC).", "r²SCAN relaxation of the glass in our DFT code, 6 runs (102 atoms): 129 to 312 s each on 16 vCPUs (AMD EPYC, Intel Xeon).", "levels of the glass in our DFT code, once with HSE06 and twice with dielectric-dependent PBE0, 6 runs (102 atoms): 191 to 314 s each on 16 vCPUs (AMD EPYC, Intel Xeon).", "melt and quench of the insulator on the channel with PET-MAD, 10 runs (288 atoms): 679 to 1,667 s each on 16 vCPUs (AMD EPYC, Intel Xeon).", "r²SCAN relaxation of the stack in our DFT code, 10 runs (378 atoms): 365 to 804 s each on 16 vCPUs (AMD EPYC, Intel Xeon)."]}